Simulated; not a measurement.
{"formula": "Cu2ZnSiSe4", "space_group": "Pmn2_1", "property": "vacancy", "of": {"defect": "Cu vacancy", "charge": 0}, "method": {"name": "r²SCAN supercell, relaxed in a fixed cell", "program": "dft", "known_error": "In 25 pure metals the vacancy's energy was 0.3 eV from the measured one on average and up to 1.1 eV off, and five vacancies other than O's in compounds with a gap were 0.2 to 1.1 eV too low; no alloy or metallic compound was checked, and of magnetic compounds only two oxides, whose O vacancies were 0.3 and 0.9 eV too high."}, "notes": ["It is in a supercell of 64 atoms that repeats every 12.1 Å.", "In the compound the chemical potential of Cu is at most its element's, and wherever it is lower, the vacancy costs less by as much.", "This functional tends to spread holes that may really be localised, with a distortion and a deep level, and no starting structure was made to localise one.", "Only the neutral defect was calculated, though in a crystal with a gap a charged one may cost less.", "The remaining notes are on the crystal's structure and ground state.", "r²SCAN puts Cu's and Ag's filled d levels too high, so such a compound's gap is typically 0.6 to 1.1 eV too narrow, and can close."], "caution": "Some of these results are doubtful; see the notes after them.", "structure": {"cell": {"a": 7.738, "b": 6.772, "c": 6.452}, "sites": [["Cu", "4b", 0.2478, 0.1732, 0], ["Zn", "2a", 0, 0.3484, 0.4898], ["Si", "2a", 0, 0.6687, 0.9899], ["Se", "2a", 0, 0.3493, 0.8726], ["Se", "2a", 0, 0.6813, 0.3471], ["Se", "4b", 0.2399, 0.8369, 0.8703]], "relaxed_in": "r²SCAN", "starting_structure": "a calculated one from the Materials Project"}, "values": {"formation_energy_with_its_atom_put_in_its_element_eV": 0.04, "the_same_with_no_atom_moved_eV": 0.25, "element_as": "fcc Cu (space group Fm-3m)", "change_of_net_moment_muB": null}, "ground_state": {"method": "r²SCAN", "program": "dft", "energy_above_hull_meV_per_atom": 4, "magnetic_order": "none"}, "notes_on_the_results": {"notes": ["Relaxing moves the nearest atoms: 4 Se by 0.10 Å inwards on average.", "It has no moment in this cell, where both spins share an odd number of electrons equally, though a lone vacancy would have at least one unpaired. The crystal's gap in r²SCAN is 0.92 eV, and the vacancy leaves 1.0 holes in the valence band or near it. Electrons or holes crowd the band of so small a cell, and an estimate of that, 0.20 eV, has been taken off the energy. Even so, the vacancy's energy can lie 0.5 eV from a lone one's.", "A learned potential (PET-OMat) gave DFT its first guess, and found no other low minimum by pushing the atoms around this vacancy."]}, "run_times": {"this_property": ["The learned potential PET-OMat, relaxations of a supercell with a vacancy (63 atoms, 1 defect position): 34 s on 16 vCPUs (AMD EPYC).", "r²SCAN relaxation in a fixed cell (63 atoms, 2×2×2 k-mesh, 4 steps): 39 s on 16 vCPUs (AMD EPYC).", "r²SCAN relaxation in a fixed cell (64 atoms, 2×2×2 k-mesh, 5 steps): 4 s on one H100 GPU.", "r²SCAN single point (63 atoms, 2×2×2 k-mesh, spin-polarised): 72 s on 16 vCPUs (AMD EPYC).", "r²SCAN single point (63 atoms, 2×2×2 k-mesh, spin-polarised): 5 s on one H100 GPU.", "r²SCAN single point, 4 runs: from 23 s (16 atoms, 32 k-points) to 13 min (63 atoms, 3×3×3 k-mesh) on 4 vCPUs (Intel Xeon), summing to 16 min.", "Together these used 1.7 vCPU-hours and 9 s of an H100.", "Its runs, timed or not, include those on the perfect crystal, but not any shared ones behind its element's energy."]}}